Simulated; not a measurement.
{"formula": "LaNiTeO6", "space_group": "C2", "property": "magnetic ordering temperature, exchange couplings and magnons", "method": {"name": "r²SCAN+U (U = 2.4 eV on Ni) fit to collinear orders' energies, with a classical Monte Carlo", "program": "The DFT code and UppASD 6.0.2", "known_error": "On oxides and fluorides with a U it was mostly too low, and came within a quarter of the measured ordering temperature for 7 of 9 in our first test but only 1 of 11 in a second, where it gave 0.1 to 2 times the measured one, and it was far too high for a ferromagnetic iodide."}, "notes": ["These values belong to the calculated collinear order, which may well not be the real one, and another order would have others.", "The couplings are from the energies of collinear orders, with the relaxed crystal held. 20 runs were made, in cells of up to 36 atoms. The k-meshes have 40 to 108 points.", "The Curie–Weiss temperature is much rougher than an ordering temperature, and can have the wrong sign where couplings compete.", "A coupling's neighbours are the number of such pairs that an atom of its first site has, on average.", "With the same couplings, quantum spins S would have mean-field and Curie–Weiss temperatures (S + 1)/S times as large as these classical ones.", "With a U the couplings and magnons may still be too strong. Classical spins order too low, which can hide that in the temperature.", "The values leave out spin–orbit coupling.", "The remaining notes are on the crystal's structure and ground state.", "In our tests on oxides, the gap in r²SCAN with a U missed measured ones by 0.5 eV on average, and was about as often too wide as too narrow.", "r²SCAN+U can choose the wrong magnetic order, or give one to a crystal that really has none."], "caution": "The crystal's structure or ground state is in some doubt; see the notes after the results.", "structure": {"cell": {"a": 5.211, "b": 8.67, "c": 5.25, "beta": 91.53}, "sites": [["La", "2a", 0, 0, 0], ["Ni", "2b", 0, 0.6725, 0.5], ["Te", "2b", 0, 0.336, 0.5], ["O", "4c", 0.1257, 0.509, 0.7034], ["O", "4c", 0.1738, 0.1968, 0.7231], ["O", "4c", 0.1887, 0.8226, 0.6947]], "relaxed_in": "r²SCAN+U (U = 2.4 eV on Ni)", "starting_structure": "a calculated one from the Alexandria database"}, "values": {"curie_temperature_K": 11, "mean_field_temperature_K": 17, "curie_weiss_temperature_K": 17, "model_keeps_the_order": true, "magnon_bandwidth_meV": 14, "spin_wave_stiffness_meV_Å2": 29, "exchange_stiffness_pJ_per_m": 0.1, "mean_spins_with_what_they_induce_μB": {"Ni": 1.0}, "chief_couplings": [{"pair": "Ni–Ni", "distance_Å": 5.06, "neighbours": 4, "J_meV": 0.61}, {"pair": "Ni–Ni", "distance_Å": 5.21, "neighbours": 2, "J_meV": 0.88}, {"pair": "Ni–Ni", "distance_Å": 5.25, "neighbours": 2, "J_meV": -0.02}, {"pair": "Ni–Ni", "distance_Å": 7.3, "neighbours": 2, "J_meV": 0.09}, {"pair": "Ni–Ni", "distance_Å": 7.34, "neighbours": 4, "J_meV": 0.03}, {"pair": "Ni–Ni", "distance_Å": 7.5, "neighbours": 2, "J_meV": -0.01}]}, "ground_state": {"method": "r²SCAN+U", "program": "dft", "energy_above_hull_meV_per_atom": 0, "magnetic_order": "ferromagnetic", "kind_of_order_is_decided_in_this_method": false}, "notes_on_the_results": {"notes": ["They are fitted to E = −Σ J e·e over pairs of unit vectors, so a positive J favours parallel spins. There are 7 couplings, out to 7.5 Å, which take in those of longer bonds. Of the couplings, 1 is too small to tell from none, and taken as none. The fit misses the energies by 0.01 meV per spin, where those energies span 3.2 meV per spin.", "All of one atom's couplings add up to: Ni +4.44 meV.", "In the model this order is stable against every small turn, so no spiral, canting or other order lies lower.", "The magnons are from linear spin-wave theory without anisotropy. Their stiffness is the geometric mean of three principal values that run from 7.1 to 69 meV Å².", "The remaining notes are on the crystal's structure and ground state.", "The magnetic order is undecided, since the lowest states are too close to rank with confidence.", "The gap depends on the order: in r²SCAN+U and on the same k-points, another state, with opposed spins and no net moment, has a gap that is 0.11 eV wider."]}, "run_times": {"this_property": ["r²SCAN+U single point, 20 runs (spin-polarised): from 12 s (18 atoms, 90 k-points) to 77 s (36 atoms, 48 k-points) on 16 vCPUs (AMD EPYC), summing to 9.8 min.", "UppASD, classical Heisenberg Monte Carlo temperature scan with the model's ground state and spin waves (1 spin and 8 couplings per cell, supercells of some thousands of spins): 20 s on 16 vCPUs (AMD EPYC).", "Together these used 2.7 vCPU-hours."]}}